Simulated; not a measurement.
{"formula": "Sc4CoNi2Cu", "space_group": "R-3m", "property": "plasma frequency and Fermi velocity", "method": {"name": "r²SCAN", "program": "The DFT code and BoltzTraP2 26.3.1", "known_error": "In our tests on 28 metals, its plasma frequencies missed the measured ones by 13% in the median and were mostly too high, most of all in the magnets Fe and FeSn, at 1.7 and 2.6 times the measured."}, "notes": ["BoltzTraP2 interpolated the bands from 625 irreducible k-points. The sums over the Fermi surface are at 300 K, without spin–orbit coupling. The plasma frequency is Drude's, unscreened. All electrons are taken to have one mean free path λ, which isn't calculated. Correlations that make electrons heavier are left out.", "These are the figures of the magnetic order that is given, and can change much with that order.", "The remaining notes are on the crystal's structure and ground state.", "r²SCAN puts the magnetic metals Cr, Fe and Co too low in energy beside many of their compounds, so one that has been made can seem unstable, most of all where that element is among its competing phases.", "r²SCAN can give a metal moments that are too large, or that the real one lacks, and can choose the wrong order."], "structure": {"cell": {"a": 4.48, "c": 22.004}, "sites": [["Sc", "6c", 0, 0, 0.1229], ["Sc", "6c", 0, 0, 0.3733], ["Co", "3a", 0, 0, 0], ["Ni", "6c", 0, 0, 0.2508], ["Cu", "3b", 0, 0, 0.5]], "relaxed_in": "r²SCAN", "starting_structure": "a calculated one from the Alexandria database"}, "values": {"plasma_frequency_eV": 2.77, "rms_fermi_velocity_1e5_m_per_s": 3.1, "resistivity_times_mean_free_path_1e-16_ohm_m2": 21.6, "lowest_plasma_frequency_eV": 1.79, "highest_plasma_frequency_eV": 3.14, "resistivity_times_mean_free_path_along_best_axis_1e-16_ohm_m2": 17.0, "resistivity_times_mean_free_path_along_worst_axis_1e-16_ohm_m2": 47.3}, "ground_state": {"method": "r²SCAN", "program": "dft", "energy_above_hull_meV_per_atom": 12, "magnetic_order": "antiferromagnetic"}, "notes_on_the_results": {"notes": ["The plasma frequency is 3.14 eV in the ab plane and 1.79 along c, with a root mean square of 2.77. On their own k-mesh, these sums have 0.49 states per eV and atom at the Fermi level.", "The resistivity times λ is 17.0 × 10⁻¹⁶ Ω m² in the ab plane and 47.3 along c, with a harmonic mean of 21.6."]}, "run_times": {"this_property": ["r²SCAN single point with band energies, 8 runs (16 atoms, 432 k-points, spin-polarised): from 41 s (bands at 48 k-points) to 1.7 min (bands at 320 k-points) on 16 vCPUs (AMD EPYC), summing to 9.2 min.", "BoltzTraP2, band interpolation and Boltzmann transport, 4 runs (16 atoms, 14 bands): from 4 s (48 irreducible k-points) to 6 s (625 irreducible k-points) on 4 vCPUs (AMD EPYC), summing to 19 s.", "Together these used 2.5 vCPU-hours."]}}